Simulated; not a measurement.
{"formula": "AsTeSe3", "space_group": "P2_1/m", "property": "band gap", "method": {"name": "HSE06, without phonons or spin–orbit coupling, but for the values that name the coupling", "program": "dft", "known_error": "In our tests HSE06 closed several narrow gaps, of up to 0.3 eV, and an optical one of 0.75 eV. A zero can also be false where the real crystal has a lower symmetry."}, "notes": ["The calculation keeps the crystal's symmetry, so it could miss a gap that needs orbitals or charges to order, or atoms to pair."], "values": {"band_gap_eV": 0.0, "band_gap_with_spin_orbit_eV": 0.0}, "structure": {"cell": {"a": 7.44, "b": 3.771, "c": 9.359, "beta": 90.07}, "sites": [["As", "2e", 0.0548, 0.25, 0.1927], ["Te", "2e", 0.4418, 0.25, 0.8095], ["Se", "2e", 0.0387, 0.25, 0.648], ["Se", "2e", 0.3959, 0.25, 0.3438], ["Se", "2e", 0.7775, 0.25, 0.0265]], "relaxed_in": "r²SCAN+rVV10", "starting_structure": "a calculated one from the Alexandria database"}, "ground_state": {"method": "r²SCAN+rVV10", "program": "dft", "energy_above_hull_meV_per_atom": 87, "band_gap_eV": 0.0, "band_gap_with_spin_orbit_eV": 0.0, "magnetic_order": "none"}, "notes_on_the_results": {"notes": ["When HSE06 is made self-consistent with spin–orbit coupling, there is still no gap."]}, "run_times": {"this_property": ["HSE06 single point with band energies (10 atoms, 72 k-points, bands at 6 k-points): 3.9 min on 16 vCPUs (AMD EPYC).", "r²SCAN+SOC single point with band energies (10 atoms, 120 k-points, with a search for the band edges over many further k-points): 29 s on 16 vCPUs (Intel Xeon).", "HSE06+SOC single point with band energies (10 atoms, 72 k-points, bands at 1 k-point): 11 min on 32 vCPUs (AMD EPYC).", "r²SCAN single point (10 atoms, 36 k-points): 10 s on 4 vCPUs (AMD EPYC).", "r²SCAN single point (10 atoms, 336 k-points): 14 s on 16 vCPUs (AMD EPYC).", "r²SCAN single point with band energies (10 atoms, 168 k-points, bands at 253 k-points): 18 s on 16 vCPUs (AMD EPYC).", "Together these used 7.1 vCPU-hours."]}}